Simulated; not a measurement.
{"formula": "Cu2BrCl", "space_group": "I-42d", "property": "refractive index and optical absorption", "method": {"name": "r²SCAN by independent particles, moved to HSE06's gap, without excitons, local fields, phonons or spin–orbit coupling", "program": "dft", "known_error": "In our tests on 54 crystals with direct gaps over 1.2 eV, it missed the refractive index measured below the gap by 3% on average, while Abbe numbers were about a quarter too high, and absorption near the edge was often only half the measured."}, "notes": ["The onsets share the error of HSE06's gap. In our tests on 80 compounds of Cu or Ag, HSE06 missed the measured gap by 0.35 eV on average, and was usually too narrow.", "The remaining notes are on the crystal's structure and ground state.", "r²SCAN binds monovalent Cu in halides too weakly against divalent Cu and the metal, by 0.3 to 0.5 eV for each Cu atom in our tests against measurement. So it makes the real CuCl, CuBr and CuI unstable, and halides with less Cu too stable.", "r²SCAN puts Cu's and Ag's filled d levels too high, so such a compound's gap is typically 1 to 2 eV too narrow, and can close."], "caution": "Some of these results are doubtful; see the notes after them.", "values": {"refractive_index_at_long_wavelengths": 2.06, "electronic_permittivity": 4.26, "refractive_index_at_589_nm": 2.18, "birefringence_at_long_wavelengths": 0.002, "birefringence_at_589_nm": 0.001, "abbe_number": null, "onset_of_direct_absorption_at_1_per_μm_eV": 2.32, "onset_above_band_gap_eV": 0.01, "onset_of_direct_absorption_at_10_per_μm_eV": 4.64, "direct_absorption_at_589_nm_per_μm": 0, "efficiency_of_an_ideal_solar_cell_0.5_μm_thick_by_direct_absorption_percent": 15.6}, "structure": {"cell": {"a": 5.492, "c": 11.058}, "sites": [["Cu", "8d", 0.2721, 0.25, 0.125], ["Br", "4a", 0, 0, 0], ["Cl", "4b", 0, 0, 0.5]], "relaxed_in": "r²SCAN", "starting_structure": "a calculated one from the Alexandria database"}, "ground_state": {"method": "r²SCAN", "program": "dft", "energy_above_hull_meV_per_atom": 53, "magnetic_order": "none"}, "notes_on_the_results": {"notes": ["Every transition is moved up by 1.36 eV, which makes the least direct gap 2.31 eV, as in HSE06. That is also its band gap.", "The transition across r²SCAN's least direct gap, at Γ, is allowed: its Kane energy 2|p|²/m is 1.74 eV, as a mean over polarisations (1.7 across c and 1.8 along c). That is summed over the 3 transitions within about 0.03 eV of the lowest.", "The polarisations' onsets lie close together: their spread, from where one reaches 1 per μm to where all do, is 0.01 eV.", "Up to 9 eV, the mean ε₂, smoothed by 0.1 eV, has peaks of 3.4 at 6.5 eV and 5.0 at 7.9 eV.", "The mean index rises by 0.0825 from 656 to 486 nm, for an Abbe number of 14.3, which doesn't count, since the crystal absorbs at or near those wavelengths.", "Sunlight (AM1.5G) offers 8.8 mA/cm² above the band gap of 2.31 eV, of which a film 500 nm thick on a mirror, with no reflection at its front, absorbs 8.4. With only the radiative loss of a perfect absorber with that gap, a film's efficiency would be 15.6%. That is as uncertain as the absorption near the edge.", "The shift exceeds the gap that it corrects, so the strength of the absorption near the edge is uncertain."]}, "run_times": {"this_property": ["HSE06 single point with band energies (8 atoms, 5×5×5 k-mesh, bands at 1 k-point): 26 s on 16 vCPUs (Intel Xeon).", "r²SCAN single point with independent-particle optics (8 atoms, 200 k-points, 100-point k-mesh for the optics, 85 bands, k·p interpolation between the k-points): 41 s on 4 vCPUs (Intel Xeon).", "r²SCAN single point with independent-particle optics (8 atoms, 200 k-points, 1 k-point for the optics, 12 empty bands): 20 s on 4 vCPUs (Intel Xeon).", "Together these used 11 vCPU-minutes."]}}